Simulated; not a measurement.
{"formula": "Y3Pd3Ga8", "space_group": "C2/m", "property": "electric field gradients and quadrupole couplings", "method": {"name": "r²SCAN", "program": "our DFT code", "known_error": "In our tests on 74 crystals, 83 quadrupole couplings of various elements lay typically 10% from the measured ones, and within 25% four times in five, though small ones can be far off."}, "notes": ["The gradients are for atoms at rest. Vzz is the tensor's principal value of largest size. A coupling is the size of eQVzz/h, for the isotope's tabulated quadrupole moment Q (Stone, IAEA, INDC(NDS)-0833, 2021). A site's number counts its element's sites in the structure's order."], "caution": "Some of these results are doubtful; see the notes after them.", "values": {"sites": {"Y1": {"Vzz_1e21_V_per_m2": 6.46, "asymmetry": 1.0}, "Y2": {"Vzz_1e21_V_per_m2": 3.31, "asymmetry": 0.47}, "Pd1": {"Vzz_1e21_V_per_m2": -2.05, "asymmetry": 0.91, "isotope": "105Pd", "quadrupole_coupling_size_MHz": 32.7, "highest_NQR_line_MHz": 8.77}, "Pd2": {"Vzz_1e21_V_per_m2": 5.04, "asymmetry": 0.07, "isotope": "105Pd", "quadrupole_coupling_size_MHz": 80.4, "highest_NQR_line_MHz": 24.1}, "Ga1": {"Vzz_1e21_V_per_m2": -6.11, "asymmetry": 0.11, "Vzz_axis": "at 56° to its shortest bond (to Ga)", "isotope": "69Ga", "quadrupole_coupling_size_MHz": 25.3, "highest_NQR_line_MHz": 12.7}, "Ga2": {"Vzz_1e21_V_per_m2": 7.52, "asymmetry": 0.51, "Vzz_axis": "at 83° to its shortest bond (to Pd)", "isotope": "69Ga", "quadrupole_coupling_size_MHz": 31.1, "highest_NQR_line_MHz": 16.2}, "Ga3": {"Vzz_1e21_V_per_m2": 2.47, "asymmetry": 0.75, "Vzz_axis": "at 89° to its shortest bond (to Pd)", "isotope": "69Ga", "quadrupole_coupling_size_MHz": 10.2, "highest_NQR_line_MHz": 5.57}, "Ga4": {"Vzz_1e21_V_per_m2": -4.5, "asymmetry": 0.02, "Vzz_axis": "towards a neighbouring Pd", "isotope": "69Ga", "quadrupole_coupling_size_MHz": 18.6, "highest_NQR_line_MHz": 9.31}}}, "structure": {"cell": {"a": 15.606, "b": 4.283, "c": 9.379, "beta": 126.1}, "sites": [["Y", "2a", 0, 0, 0], ["Y", "4i", 0.294, 0, 0.2938], ["Pd", "2c", 0, 0, 0.5], ["Pd", "4i", 0.3513, 0, 0.9912], ["Ga", "4i", 0.1413, 0, 0.428], ["Ga", "4i", 0.1481, 0, 0.8668], ["Ga", "4i", 0.3447, 0, 0.7165], ["Ga", "4i", 0.4985, 0, 0.3208]], "relaxed_in": "r²SCAN", "starting_structure": "a calculated one from the Alexandria database"}, "ground_state": {"method": "r²SCAN", "program": "our DFT code", "energy_above_hull_meV_per_atom": 32, "magnetic_order": "none"}, "notes_on_the_results": {"notes": ["By Löwdin's projections, Ga1's p orbital along the axis of Vzz holds 0.85 electrons, and the two across it 0.67 each on average; Ga2's p orbital along the axis of Vzz holds 0.66 electrons, and the two across it 0.83 each on average; Ga4's p orbital along the axis of Vzz holds 0.81 electrons, and the two across it 0.70 each on average. These counts move charge from anions to cations, so they compare only between sites with like neighbours, and to about 0.03 electron. In our tests an imbalance of under 0.2 electron followed the gradient poorly.", "The gradient at Pd1 and Pd2 is what is left of large parts that cancel. In our repeats of gradients over 0.3 × 10²¹ V/m² that passed our other checks, our DFT code's and VASP's sizes differed by over a quarter at 3 of 36 sites of Pd and 12 of 55 of Pt.", "At Y1, Y2, Pd1 and Pd2, a coarser mesh of k-points may change the gradient by up to a quarter, or by 0.04 × 10²¹ V/m² where it is small.", "Where the asymmetry is near 1, Vzz's sign and axis say little.", "The remaining notes are on the crystal's structure and ground state.", "Another structure of this formula, one from Alexandria in space group Immm, lies 32 meV per atom below the crystal."]}, "run_times": {"this_property": ["Our DFT code, r²SCAN single point with electric field gradients, 2 runs (14 atoms): 14 s (400 k-points) and 41 s (768 k-points) on 16 vCPUs.", "Our DFT code, r²SCAN single point (14 atoms, 400 k-points): 26 s on 16 vCPUs (AMD EPYC).", "Together these used 22 vCPU-minutes."]}}